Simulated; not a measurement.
{"formula": "Ba2SrSnS4", "space_group": "Imma", "property": "Seebeck coefficient against doping and temperature", "of": {"carriers": "holes"}, "method": {"name": "Boltzmann equation at a constant relaxation time, on HSE06's bands with spin–orbit coupling, as our own script fitted them to its levels and r²SCAN's", "program": "The DFT code and BoltzTraP2 26.3.1", "known_error": "In our only tests with gaps over 1 eV in r²SCAN, on three oxides and TiCoSb, whose gaps reach 2.2 eV, it fell short of all 14 measured coefficients, typically by a third."}, "notes": ["BoltzTraP2 interpolated the bands from 152 k-points that symmetry leaves distinct, and misses further points near the edges by about 1 meV.", "Each mass is that of one parabolic band with as many holes and the same conductivity or Seebeck coefficient.", "The values without an axis are for grains of all orientations side by side.", "While one sign of carrier conducts, the coefficient depends on how the relaxation time changes with energy, and not on its length. The second set of values has scattering in proportion to the density of states, which in doped crystals missed measurements by more, nearly always falling short, and sometimes had the wrong sign.", "The highest power factor is sought among the dopings of 10¹⁷ to 10²¹ per cm³ that give the coefficient the carriers' own sign, and leave the Fermi level within 0.5 eV of the gap.", "Doping only moves the Fermi level in the static crystal's bands, which is crude at 10²¹ per cm³. Phonon drag and polarons are left out, and whether the crystal can be so doped or so heated isn't calculated.", "The remaining notes are on the crystal's structure and ground state.", "The gap in r²SCAN+rVV10 is typically 20 to 30% too narrow, by our tests."], "values": {"net_doping_per_cm3": [1e+18, 1e+19, 1e+20, 1e+21], "seebeck_coefficient_microvolt_per_K": {"300 K": [619, 421, 234, 92], "600 K": [718, 520, 324, 140], "900 K": [755, 556, 358, 162]}, "seebeck_coefficient_with_scattering_by_density_of_states_microvolt_per_K": {"300 K": [530, 334, 152, 33], "600 K": [645, 447, 254, 97], "900 K": [718, 520, 325, 154]}, "seebeck_coefficient_by_axis_microvolt_per_K": {"a": {"300 K": [614, 417, 230, 90], "600 K": [715, 517, 321, 137], "900 K": [752, 554, 356, 160]}, "b": {"300 K": [627, 430, 242, 96], "600 K": [724, 525, 329, 142], "900 K": [758, 559, 361, 164]}, "c": {"300 K": [616, 418, 231, 91], "600 K": [717, 519, 323, 140], "900 K": [755, 557, 359, 163]}}, "conductivity_over_relaxation_time_1e18_per_ohm_m_s": {"300 K": [0.035, 0.35, 3.4, 26], "600 K": [0.026, 0.26, 2.6, 22], "900 K": [0.021, 0.21, 2.0, 18]}, "conductivity_over_relaxation_time_by_axis_1e18_per_ohm_m_s": {"a": {"300 K": [0.038, 0.38, 3.6, 28], "600 K": [0.028, 0.28, 2.7, 22], "900 K": [0.021, 0.21, 2.1, 18]}, "b": {"300 K": [0.032, 0.32, 3.1, 26], "600 K": [0.025, 0.25, 2.5, 21], "900 K": [0.02, 0.2, 2.0, 18]}, "c": {"300 K": [0.036, 0.36, 3.4, 26], "600 K": [0.026, 0.26, 2.5, 21], "900 K": [0.02, 0.2, 2.0, 18]}}, "fermi_level_below_the_valence_band_top_eV": {"300 K": [-0.11, -0.05, 0.01, 0.11], "600 K": [-0.3, -0.18, -0.06, 0.08], "900 K": [-0.51, -0.34, -0.15, 0.05]}, "conductivity_mass_in_electron_masses": {"300 K": [0.8, 0.8, 0.83, 1.1], "600 K": [1.1, 1.1, 1.1, 1.3], "900 K": [1.4, 1.4, 1.4, 1.6]}, "seebeck_mass_in_electron_masses": {"300 K": [2.6, 2.7, 2.8, 3.3], "600 K": [2.9, 2.9, 2.9, 2.8], "900 K": [2.5, 2.5, 2.5, 2.3]}, "highest_power_factor_over_relaxation_time_1e10_W_per_m_K2_s": {"300 K": 25, "600 K": 45, "900 K": 48}, "doping_at_that_power_factor_per_cm3": {"300 K": 5e+20, "600 K": 6e+20, "900 K": 7e+20}, "seebeck_coefficient_at_that_power_factor_microvolt_per_K": {"300 K": 128, "600 K": 175, "900 K": 188}, "gap_of_these_bands_eV": 2.34}, "structure": {"cell": {"a": 8.696, "b": 8.728, "c": 12.313}, "sites": [["Ba", "4a", 0, 0, 0], ["Ba", "4c", 0.25, 0.25, 0.25], ["Sr", "4d", 0.25, 0.25, 0.75], ["Sn", "4b", 0, 0, 0.5], ["S", "8h", 0, 0.0099, 0.7441], ["S", "8i", 0.2388, 0.25, 0.505]], "relaxed_in": "r²SCAN+rVV10", "starting_structure": "a calculated one from the Alexandria database"}, "ground_state": {"method": "r²SCAN+rVV10", "program": "dft", "energy_above_hull_meV_per_atom": 79, "magnetic_order": "none"}, "notes_on_the_results": {"notes": ["The bands are r²SCAN's, corrected by a fit to HSE06's own levels at 35 k-points. Near the edges the fit misses a point that is left out of it by about 2 meV, on average.", "The bands have a gap of 2.34 eV, against a gap of 1.88 eV in r²SCAN with spin–orbit coupling.", "Within 0.3 eV of their top, the valence bands have maxima at the zone-boundary point k = (0.5, 0, 0.5) (2 valleys, shared by 2 bands), at the zone-boundary point k = (0, 0.5, 0.5) (2 valleys, 0.01 eV lower) and at the zone-boundary point k = (0, 0.5, 0.5) (2 valleys, 0.06 eV lower). Here k is in the reciprocal axes of the conventional cell. Valleys with a barrier of under 15 meV between them count as one."]}, "run_times": {"this_property": ["r²SCAN single point, 2 runs (16 atoms): 10 s (3×3×3 k-mesh) and 25 s (108 k-points) on 4 vCPUs (AMD EPYC).", "r²SCAN single point with band energies, 2 runs (16 atoms, 3×3×3 k-mesh): 11 s (bands at 37 k-points) and 15 s (bands at 56 k-points) on 16 vCPUs (AMD EPYC).", "r²SCAN+SOC single point with band energies, 6 runs (16 atoms, 3×3×3 k-mesh): from 20 s (bands at 5 k-points) to 2.0 min (bands at 74 k-points) on 16 vCPUs (Intel Xeon), summing to 5.5 min.", "Gaussian-process model of a hybrid's correction to the bands, 3 runs: 1 to 2 s each on 4 vCPUs (AMD EPYC), summing to 4 s.", "HSE06+SOC single point with band energies, 2 runs (16 atoms, 2×2×2 k-mesh, light settings): 3.0 min (bands at 12 k-points) and 3.4 min (bands at 18 k-points) on 16 vCPUs (Intel Xeon).", "BoltzTraP2, band interpolation and Boltzmann transport (16 atoms, 10 bands, 152 irreducible k-points): 5 s on 4 vCPUs (AMD EPYC).", "BoltzTraP2, band interpolation and search for valleys (16 atoms, 10 bands, 152 irreducible k-points): 3 s on 4 vCPUs (AMD EPYC).", "Together these used 3.4 vCPU-hours."]}}